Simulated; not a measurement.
{"formula": "Ba5Pt2Au5", "space_group": "C2/m", "property": "Bader charges", "method": {"name": "r²SCAN, with Bader's analysis of the density", "program": "our DFT code", "known_error": "In our tests on over 100 crystals, our DFT code's and VASP's mean charges of an element differed by 0.01 e in the median, and by about 0.3 e at most, in perchlorates, where our DFT code's match a calculation with all the electrons."}, "notes": ["Sites are numbered by element in the order of the structure's list, and are given only where an element's atoms differ by 0.05 e or more.", "A Bader charge is not an oxidation state: in a salt it's usually smaller, and in an alloy it also counts how the atoms share the space.", "Our own script averages the atoms' charges, and gives any maximum of the density on a bond between two like atoms of a non-metal or metalloid to those atoms.", "Electrons between the atoms, as in an electride, count as an atom's unless the density has a maximum there.", "The values leave out spin–orbit coupling."], "structure": {"cell": {"a": 16.812, "b": 4.557, "c": 12.547, "beta": 131.11}, "sites": [["Ba", "2a", 0, 0, 0], ["Ba", "4i", 0.3007, 0, 0.4135], ["Ba", "4i", 0.3803, 0, 0.1819], ["Pt", "4i", 0.3869, 0, 0.739], ["Au", "2c", 0, 0, 0.5], ["Au", "4i", 0.061, 0, 0.3326], ["Au", "4i", 0.2931, 0, 0.8551]], "relaxed_in": "r²SCAN", "starting_structure": "a calculated one from the Alexandria database"}, "values": {"mean_charges_e": {"Ba": 1.31, "Pt": -1.02, "Au": -0.9}, "charges_of_unlike_sites_e": {"Au1": -0.8, "Au2": -0.76, "Au3": -1.08}, "mean_basin_volumes_Å3": {"Ba": 27.5, "Pt": 28.5, "Au": 33.5}}, "ground_state": {"method": "r²SCAN", "program": "our DFT code", "energy_above_hull_meV_per_atom": 41, "magnetic_order": "none"}, "run_times": {"this_property": ["Our DFT code, r²SCAN single point with Bader charges (12 atoms, 300 k-points): 22 s on 16 vCPUs (AMD EPYC)."]}}